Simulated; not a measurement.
{"formula": "CsSrVI6", "space_group": "C2", "property": "band gap", "method": {"name": "HSE06, without phonons or spin–orbit coupling, but for the values that name the coupling", "program": "dft", "known_error": "In our tests on 44 magnetic insulators of 3d metals, HSE06 missed the measured gap, mostly an edge of absorption, by 0.7 eV on average, and was usually too wide."}, "notes": ["The least direct gap is taken within one spin.", "HSE06 can hold up moments and open a false gap in a compound that is really a metal, as many with one d electron or a mixed valence are.", "That is with the moments along c, and is only an estimate, since a magnet's band edges may be other states in the two methods.", "Coordinates of k are in the reciprocal axes of the conventional cell.", "The remaining notes are on the crystal's structure and ground state.", "r²SCAN+U+rVV10 can choose the wrong magnetic order, or give one to a crystal that really has none.", "With a U, an order of the d orbitals can distort a crystal far more than it really does."], "caution": "The crystal's structure or ground state is in some doubt; see the notes after the results.", "values": {"band_gap_eV": 2.09, "gap_type": "indirect, but nearly direct", "valence_top_at": "Γ", "conduction_bottom_at": "zone-boundary point k = (0, 1, 0)", "least_direct_gap_eV": 2.12, "least_direct_gap_at": "zone-boundary point k = (0, 1, 0)", "band_gap_with_spin_orbit_eV": 1.88, "sizes_of_the_largest_moments_within_atomic_spheres_μB": {"V": 1.99}}, "structure": {"cell": {"a": 7.775, "b": 13.982, "c": 8.02, "beta": 90.87}, "sites": [["Cs", "2a", 0, 0, 0], ["Sr", "2b", 0, 0.3395, 0.5], ["V", "2b", 0, 0.6675, 0.5], ["I", "4c", 0.1232, 0.524, 0.2872], ["I", "4c", 0.1455, 0.8042, 0.2893], ["I", "4c", 0.2039, 0.1734, 0.2986]], "relaxed_in": "r²SCAN+U+rVV10 (U = 1 eV on V)", "starting_structure": "a calculated one from the Alexandria database"}, "ground_state": {"method": "r²SCAN+U+rVV10", "program": "dft", "energy_above_hull_meV_per_atom": 94, "band_gap_eV": 1.17, "band_gap_with_spin_orbit_eV": 0.95, "magnetic_order": "ferromagnetic", "kind_of_order_is_decided_in_this_method": false}, "notes_on_the_results": {"notes": ["Both edges belong to the majority spin.", "The gap with spin–orbit coupling is HSE06's, less the 0.21 eV that the coupling takes from the gap in r²SCAN+U+rVV10 on this structure.", "The remaining notes are on the crystal's structure and ground state.", "The crystal's relaxation began in space group P312 with 9 atoms in the primitive cell, and didn't keep that symmetry.", "The magnetic order is undecided, since the lowest states are too close to rank with confidence. The spins lie 7.8 Å or more apart and hardly couple, so they would be paramagnetic at all but the lowest temperatures.", "The gap depends on the order: in r²SCAN+U+rVV10 and on the same k-points, another state, with opposed spins and no net moment, has a gap that is 0.10 eV wider."]}, "run_times": {"this_property": ["HSE06 single point with band energies (9 atoms, 3×3×3 k-mesh, bands at 5 k-points, spin-polarised): 2.5 min on 16 vCPUs (Intel Xeon)."]}}